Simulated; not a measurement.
{"formula": "Ag3VSe2S2", "space_group": "Cmm2", "property": "lattice thermal conductivity", "of": {"temperature_K": 600}, "method": {"name": "the phonons' Boltzmann equation with three-phonon, four-phonon and isotope scattering, and wave-like tunnelling between branches, on forces from r²SCAN+rVV10", "program": "The DFT code, phono3py 4.13 and FourPhonon 1.3, with our own scripts for the force constants", "known_error": "In our tests near 300 K, some in PBEsol, crystals that were too anharmonic for this method or had imaginary modes came out at 0.3 to 4 times the measured value."}, "notes": ["Se and S are ordered here on sites with like surroundings, over which a real sample may mix them at random. The conductivity is the ordered model's. Scattering by disorder is left out, so the disordered alloy's may be several times lower, above all where it mixes unlike masses.", "An element's sites are numbered in the order in which the structure lists them.", "Wavevectors q are in the reciprocal axes of the conventional cell.", "The remaining notes are on the crystal's structure and ground state.", "r²SCAN+rVV10 puts Cu's and Ag's filled d levels too high, so such a compound's gap is typically 0.6 to 1.1 eV too narrow, and can close."], "caution": "Some of these results are doubtful; see the notes after them.", "values": {"conductivity_W_per_m_K": null}, "structure": {"cell": {"a": 8.184, "b": 8.775, "c": 5.996}, "sites": [["Ag", "2a", 0, 0, 0], ["Ag", "4c", 0.25, 0.25, 0.5033], ["V", "2a", 0, 0, 0.4994], ["Se", "4d", 0.2411, 0, 0.7286], ["S", "4e", 0, 0.2061, 0.2837]], "relaxed_in": "r²SCAN+rVV10", "starting_structure": "a calculated one from the Open Quantum Materials Database"}, "ground_state": {"method": "r²SCAN+rVV10", "program": "dft", "energy_above_hull_meV_per_atom": 102, "magnetic_order": "none"}, "notes_on_the_results": {"notes": ["The conductivity isn't settled, since in displacements as large as thermal motion's at 600 K the cubic forces are 31.8% of the harmonic ones, and we trust force constants of the lattice at rest only up to 30%. The fitted force constants give no imaginary phonon.", "Its phonons' widths are on average 12.9% of their frequencies, where we trust this perturbation theory only up to 8%. Without four-phonon scattering, whose calculated rates are unsure once they are so high, the mean width would be 5.6%. The solution itself came to 0.49 W/(m K), as a mean over directions. That and the figures below may be far off, and count as no values. In our tests, crystals that were too anharmonic mostly came out at 0.4 to 0.9 times their measured conductivities, but CuI at 4 times. The force constants were fitted to the forces in 178 randomly displaced supercells, with Born charges found by perturbation theory with r²SCAN.", "By direction, the solution came to 0.46 W/(m K) along a, 0.52 along b and 0.48 along c.", "The heat capacity is 1.51 MJ/(m³ K). In displacements as large as classical thermal motion's, the cubic forces are 32% of the harmonic ones. The strongest bonds set that figure, which says little of a loosely held atom. Over all the modes, most of which carry little heat, the phonons' widths are on average 12.9% of their frequencies, and would be 5.6% without four-phonon scattering. Four-phonon collisions make 57% of the scattering of those that carry the heat.", "Half of the heat is carried by phonons below 19 cm⁻¹, and nine tenths below 55, in a spectrum that reaches 411 and whose widest gap runs from 325 to 386. Half is carried by free paths of over 9.2 nm, in modes that hold 0.64% of the heat capacity. Half is carried by phonons that are faster than 1.4 km/s, and half by those that live longer than 6.5 ps. These medians follow whichever modes still carry the heat, so more scattering can raise them.", "By frequency, in steps of 10 cm⁻¹ from zero, the shares of the heat are 15, 40, 17, 5, 10, 7, 1, 0 and 2%, with 4% above 90. By branch, counted from the lowest at each wavevector, the first 6 carry 28, 29, 17, 5, 8 and 8%, and the other 18 together 6%.", "These are the 8 modes with the largest shares of the heat on this mesh of 1,386 wavevectors, each with its number of equivalent wavevectors, its frequency, speed and lifetime, and their joint share: branch 3 at q = (0, 0, 1/11), ×2, 16 cm⁻¹, 3.1 km/s, 23 ps, 3.4%; branch 2 at q = (1/9, 1/7, 1/11), ×8, 15 cm⁻¹, 2.1 km/s, 14 ps, 2.8%; branch 3 at q = (1/9, 1/7, 0), ×4, 23 cm⁻¹, 3.0 km/s, 10 ps, 2.5%; branch 3 at q = (1/9, 0, 1/11), ×4, 18 cm⁻¹, 2.7 km/s, 13 ps, 2.3%; branch 1 at q = (1/9, 1/7, 1/11), ×8, 10 cm⁻¹, 1.1 km/s, 39 ps, 2.3%; branch 3 at q = (1/9, 0, 0), ×2, 12 cm⁻¹, 2.6 km/s, 24 ps, 2.1%; branch 1 at q = (0, 1/7, 0), ×2, 6 cm⁻¹, 1.1 km/s, 100 ps, 2.0%; branch 1 at q = (1/9, 0, 0), ×2, 5 cm⁻¹, 1.0 km/s, 130 ps, 1.8%. The modes nearest Γ also stand for the longer waves that the mesh misses, so their shares, and those of the lowest frequencies, depend on the mesh. The four-phonon rates are sampled at random, so the lifetime and share of a mode that is scattered mostly that way can be far off.", "It would be 137% higher without four-phonon scattering, the same with one isotope of each element, and the same by relaxation times, which treat every collision as resisting the flow. The rise without four-phonon scattering is more than those collisions' share suggests, partly since it rests on modes with little other scattering, which are sampled coarsely. Tunnelling between modes gives 31% of it, or 0.15 W/(m K), which is left out of the shares of the heat above. Our own correction for the longest sound waves, which phono3py's mesh samples poorly, gives 9% of the conductivity. In grains of 100 nm, whose walls scatter every phonon, it is 0.43 W/(m K), or 88% as much. That includes 0.15 W/(m K) of tunnelling, which was calculated again with the walls' scattering added to the modes' widths. Of the heat in those grains, tunnelling aside, half is carried below 21 cm⁻¹ and nine tenths below 56, and the lowest three branches carry 69%. With tunnelling, the conductivity within such a grain is 0.41 W/(m K) along a, 0.46 along b and 0.42 along c. Tunnelling isn't calculated again for the mean values without four-phonon scattering and with one isotope of each element, but is held at 0.15 W/(m K).", "By the fitted force constants, the lowest optical mode at Γ is 29 cm⁻¹, with 75% of its kinetic energy on Ag (42% on Ag2 and 33% on Ag1) and 21% on Se; and the lowest mode of the waves that double the cell, at q = (0, 0, 1/2), is 13 cm⁻¹, moving the atoms mostly along a, with 64% of its kinetic energy on Ag (63% on Ag2), 16% on Se and 14% on S. Under 40 cm⁻¹ the fit can be off by tens of cm⁻¹, and can hide a weak instability. A mode can be low because its atoms are heavy, so these shares needn't show which atom is held most loosely.", "At 600 K its phonons are strongly damped. Heat then also shifts their frequencies, which is left out, and can change the value by a third or more.", "A separate calculation of its harmonic spectrum, by frozen waves, found no imaginary mode at its own wavevectors."]}, "run_times": {"this_property": ["Drawing of randomly displaced supercells: 2 s on 4 vCPUs (AMD EPYC).", "r²SCAN+rVV10 single point, 122 runs: from 8 s (32 atoms, 2×2×2 k-mesh) to 23 s (40 atoms, 16 k-points) on 16 vCPUs, summing to 26 min.", "r²SCAN+rVV10 single point, 60 runs: from 19 s (24 atoms, 2×2×2 k-mesh) to 30 s (24 atoms, 12 k-points) on 4 vCPUs (AMD EPYC), summing to 24 min.", "r²SCAN DFPT permittivity and Born charges with their ground state (8 atoms, 108 k-points, further k-points of its own for the field's response): 19 s on 16 vCPUs (AMD EPYC).", "phono3py and FourPhonon, phonon Boltzmann transport with three-phonon scattering and randomly sampled four-phonon processes, after a fit of force constants to given forces (8 atoms, 1,386 three-phonon q-points): 3.3 min on 16 vCPUs (AMD EPYC).", "Together these used 9.5 vCPU-hours."]}}